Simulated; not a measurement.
{"title": "SiH₃Cl(g) → SiH₃* + Cl*, at whichever two nearby dimer atoms give the lowest path (bare Si and bare Si) on Si(001)-2×1", "sort": "dissociative adsorption", "process": "epitaxy on Si from the vapour, or its doping, pretreatment or contamination", "equation": "SiH₃Cl(g) → SiH₃* + Cl*", "surface": "Si(001)-2×1: rows of dimers, eight to a cell. It is clean. The site is whichever two nearby dimer atoms give the lowest path (Si and Si), which are bare. In the equation, * marks a group on the surface.", "molecules": ["chlorosilane"], "series": [{"series": "dissociative adsorption, as the reaction changes (crystal: Si; face: (001)-2×1; cover of the other sites: none; at whichever two nearby dimer atoms give the lowest path (bare Si and bare Si))", "what_changes": "the reaction", "here": "SiH₃Cl(g) → SiH₃* + Cl*"}, {"series": "dissociative adsorption, as the crystal changes (reaction: SiH₃Cl(g) → SiH₃* + Cl*; face: (001)-2×1; cover of the other sites: none; site: whichever two nearby dimer atoms give the lowest path)", "what_changes": "the crystal", "here": "Si, at whichever two nearby dimer atoms give the lowest path (bare Si and bare Si)"}], "method": {"slab": "The slab has 7 atomic layers, and was built at the bulk's r²SCAN+rVV10 lattice constants. Its lowest two layers are held, as is the underside's ending of H. The top's reconstruction and cover were chosen, and weren't tested against others. For this record DFT relaxed all but the 64 held atoms of the slab's 144 (Si₁₁₂H₃₂), in a periodic cell of 15.37 by 15.37 Å at 90° (2.36 nm²) that is 25 Å high.", "dft": "Plane-wave PAW DFT in our DFT code, with a cutoff of 510 eV (around which the plane waves fade out), the single k-point (0.25, 0.25), Gaussian smearing of 0.02 eV and a dipole correction. Each gas is one molecule in a box, at the same cutoff. Structures were converged on r²SCAN+rVV10's own forces, to 0.03 eV/Å unless a doubt says otherwise, by our optimiser, in which a learned potential only chooses the next point. Each energy is then a single point with a search for lower electronic states, magnetic ones included. The values in HSE06-D3(BJ), rev-vdW-DF2 and RPBE are such single points on r²SCAN+rVV10's structures, and not those methods' own minima or saddles. RPBE has no dispersion term, so can put a state that dispersion binds, as it does a large adsorbed molecule, far too high.", "search": "Paths were searched with the potential PET-MAD (PET-MAD-S 1.6, learned from r²SCAN without spin), with D3(BJ) added. From 10 choices of reacting atoms it relaxed 112 poses with the bonds half made, tried to climb from 18 of them to saddles, and drove the bonds from 10 other starts, and found 8 paths, repeats included. The choices were of these sorts: the two halves go to the two atoms of one dimer; the two halves go to neighbouring atoms of two dimers in one row; the two halves go to facing atoms of two dimer rows; the two halves go to opposite ends of two neighbouring dimers. One of the lowest paths was then tried in DFT. A lower path, or another reaction altogether, may exist. Any barrier between the gas and the path's start wasn't searched for in DFT.", "zero_point_terms": "They are harmonic, from the vibrations of 13 atoms at and around the reacting bonds, with all the others held. Each is for r²SCAN+rVV10's own states, and needn't suit a method whose value is between others."}, "known_errors": ["This sort of step missed our check against measurements. Against 3 measured activation energies of hydrides' and HCl's sticking on Si(001) and Ge(001), with zero-point terms added and the lowest of our mechanisms for each, r²SCAN+rVV10 was off by 0.33 eV on average (98% of their mean size), and too low in each. On the same structures the error was 0.26 eV (77%) in HSE06-D3(BJ), 0.21 eV (62%) in rev-vdW-DF2, 0.19 eV (57%) in RPBE. An apparent activation energy of sticking is only a rough measure of the saddle's energy from the gas.", "In 94 random steps of this kind, a second search with two to four times the tries found a path more than 0.1 eV lower, or one with no barrier, in 6, where barriers averaged 1.0 eV. Six slower ones hadn't ended, and neither search can find a mechanism that wasn't among its routes.", "On our structures, mostly of non-metals, VASP's single points repeated 133 of r²SCAN+rVV10's barriers to 0.008 eV on average (1% of their mean size), and 159 reaction energies to 0.012 eV (1%). A finer k-mesh moved such values by under 0.01 eV on average (under 1%), and by 0.17 eV at most.", "Energies are electronic ones, extrapolated to no smearing, with no zero-point, thermal or entropy terms and no spin–orbit coupling. They hold for this slab and coverage, and the slab's size wasn't varied for this case."], "doubts": ["Some of these results are doubtful; see the notes after them."], "reacting_bonds": {"site_and_mechanism": "the two halves go to facing atoms of two dimer rows", "bonds_to_form": ["Si145–Si11", "Cl146–Si10"], "bonds_to_break": ["Si145–Cl146"]}, "outcome": "No barrier was found along this path. DFT followed it downhill to the reacted state. It starts 0.21 eV below the reactants apart, with the gas's nearest atom 3.3 Å from one of the surface's. The gas can also stay whole, as the adsorbed complex, and the barrier from that is unknown.", "values": [{"quantity": "barrier from the path's start to its end", "definition": "No saddle was found, in r²SCAN+rVV10. The other methods didn't test that.", "eV": {"r²SCAN+rVV10": 0.0}}, {"quantity": "adsorption energy", "definition": "The energy of the adsorbed complex less that of the reactants apart. It's negative where the gas binds, before it reacts. Only places near the reacting sites were searched.", "eV": {"r²SCAN+rVV10": -0.52, "HSE06-D3(BJ)": -0.69, "rev-vdW-DF2": -0.53, "RPBE": 0.17}, "agreement": "The slab's 3 methods with dispersion agree on the sign, and span 0.17 eV, or 33% of r²SCAN+rVV10's value. RPBE, without dispersion, has the opposite sign to r²SCAN+rVV10.", "zero_point_term_to_add_eV": {"r²SCAN+rVV10": 0.02}}, {"quantity": "reaction energy", "definition": "The energy of the path's end less that of the reactants apart. It's negative where the step releases energy. The product is the minimum in which this path ends, relaxed again from a start with unpaired spins, and may not be the lowest.", "eV": {"r²SCAN+rVV10": -2.08, "HSE06-D3(BJ)": -2.11, "rev-vdW-DF2": -1.69, "RPBE": -1.2}, "agreement": "The slab's 3 methods with dispersion agree on the sign, and span 0.42 eV, or 20% of r²SCAN+rVV10's value. RPBE, without dispersion, has the same sign as r²SCAN+rVV10.", "zero_point_term_to_add_eV": {"r²SCAN+rVV10": 0.03}}, {"quantity": "reaction energy to the lowest product found", "definition": "The same equation's energy, to the lowest product of a separate search over sites and conformers, which a learned potential proposed and DFT relaxed. No path to that product was calculated. This case's series take this value. Its route or site, before it relaxed: the two halves go to the two atoms of one dimer. In it Si11 is bonded to Si145, Si27, Si23 and Si12; Si12 is bonded to Cl146, Si24, Si28 and Si11; Si145 is bonded to H147, H148, H149 and Si11; Cl146 is bonded to Si12.", "eV": {"r²SCAN+rVV10": -2.33, "HSE06-D3(BJ)": -2.43, "rev-vdW-DF2": -2.14, "RPBE": -1.66}, "agreement": "The slab's 3 methods with dispersion agree on the sign, and span 0.29 eV, or 12% of r²SCAN+rVV10's value. RPBE, without dispersion, has the same sign as r²SCAN+rVV10."}], "notes": ["HSE06-D3(BJ)'s values are less sure, since the program warned of the surface before the step, the path's end and the adsorbed complex (dispersion reference change)."], "states": {"about": "All of these are r²SCAN+rVV10's, unless a key names another method. An atom's number is its place in the cell, and a bonded neighbour is any atom within about 1.3 times the sum of the covalent radii, which at a saddle can be a mere contact. Energies count from the surface before the step, with any arriving gas far away. Stiff vibrations are the harmonic ones above 1300 cm⁻¹, of the atoms around the reacting bonds alone. Bader's charges are left out where their basins were doubtful, and on a slab with covalent bonds between like atoms, where their signs can mislead. Löwdin's are on another scale, and are too positive by the electrons that their orbitals miss, as their mean shows. Atoms' moments are Hirshfeld's. A slab's gap and edges are those of the whole thin slab at its k-points, surface states and underside included, so they aren't the material's own. Those points omit Γ, so they can overstate even the slab's gap, and serve only to compare states. Where a molecule has no bound empty level, its LUMO is a state of its box. The dipole is the whole cell's, and is positive where its positive end is on top.", "in_order": [{"state": "the surface before the step", "is": "a minimum", "bonded_neighbours_Å": {"Si10": "Si22 2.33, Si26 2.33, Si9 2.34", "Si11": "Si12 2.34, Si23 2.39, Si27 2.39"}, "loewdin_charges_e": {"Si10": 0.24, "Si11": -0.12, "mean of all atoms": 0.04}, "gap_eV": {"r²SCAN+rVV10": 0.58, "HSE06-D3(BJ)": 0.96}, "band_edges_from_the_vacuum_eV": {"r²SCAN+rVV10": {"highest_filled": -5.34, "lowest_empty": -4.76}, "HSE06-D3(BJ)": {"highest_filled": -5.51, "lowest_empty": -4.55}}, "dipole_e_Å": -0.33}, {"state": "the arriving gas", "is": "a molecule of SiH₃Cl", "lengths_Å": {"Si145–Cl146": 2.05}, "stiff_vibrations_per_cm": [2246, 2255, 2256], "bonded_neighbours_Å": {"Si145": "H148 1.48, H147 1.48, H149 1.48, Cl146 2.05", "Cl146": "Si145 2.05"}, "loewdin_charges_e": {"Si145": 0.8, "Cl146": -0.26, "mean of all atoms": 0.06}, "homo_lumo_gap_eV": {"r²SCAN+rVV10": 7.31, "HSE06-D3(BJ)": 7.88}}, {"state": "the adsorbed complex", "is": "a minimum off the path, the lowest that was found with the gas whole, which may lie at another site", "energy_eV": -0.52, "lengths_Å": {"Si145–Cl146": 2.11, "Cl146–Si15": 2.6, "H147–Si27": 2.79}, "stiff_vibrations_per_cm": [2235, 2279, 2298], "bonded_neighbours_Å": {"Si15": "Si31 2.35, Si27 2.35, Si16 2.39, Cl146 2.60", "Si27": "Si15 2.35, Si43 2.36, Si42 2.39, Si11 2.39", "Si145": "H147 1.47, H148 1.47, H149 1.48, Cl146 2.11", "Cl146": "Si145 2.11, Si15 2.60", "H147": "Si145 1.47"}, "loewdin_charges_e": {"Si15": 0.25, "Si27": 0.03, "Si145": 0.77, "Cl146": -0.12, "H147": -0.09, "mean of all atoms": 0.04}, "gap_eV": {"r²SCAN+rVV10": 0.64, "HSE06-D3(BJ)": 1.01}, "dipole_e_Å": -0.02, "other_bonds_since_the_reactants": "Si15–Cl146 formed"}, {"state": "the path's start", "is": "no minimum, but the point from which DFT's free relaxation began, as the potential's search placed it", "energy_eV": -0.21, "lengths_Å": {"Si145–Si11": 3.94, "Cl146–Si10": 4.25, "Si145–Cl146": 2.06}}, {"state": "the path's end", "is": "a minimum", "energy_eV": -2.08, "lengths_Å": {"Si145–Si11": 2.35, "Cl146–Si10": 2.08, "Si145–Cl146": 3.83}, "stiff_vibrations_per_cm": [2204, 2219, 2223], "bonded_neighbours_Å": {"Si10": "Cl146 2.08, Si26 2.36, Si22 2.36, Si9 2.40", "Si11": "Si145 2.35, Si23 2.37, Si27 2.37, Si12 2.39", "Si145": "H148 1.48, H149 1.48, H147 1.48, Si11 2.35", "Cl146": "Si10 2.08"}, "loewdin_charges_e": {"Si10": 0.37, "Si11": 0.03, "Si145": 0.42, "Cl146": -0.23, "mean of all atoms": 0.04}, "moments_muB": {"cell": 0.0, "Si12": -0.57, "Si9": 0.57}, "gap_eV": {"r²SCAN+rVV10": 0.56, "HSE06-D3(BJ)": 0.89}, "dipole_e_Å": -0.3}]}, "structures": {"about": "Positions in Å of the reacting groups and the atoms that hold them, with the vacuum along +z. The slab is periodic in its plane, so two bonded atoms may be printed a cell apart. The minima and saddles are r²SCAN+rVV10's.", "the path's start": "Si9 0.61 7.69 15.27; Si10 2.85 7.69 14.57; Si11 8.35 7.69 15.24; Si12 10.57 7.69 14.52; Si22 3.74 5.66 13.82; Si23 7.80 5.86 13.81; Si26 3.74 9.72 13.82; Si27 7.80 9.51 13.81; Si145 5.84 7.87 18.27; Cl146 3.84 8.14 18.68; H147 6.56 7.57 19.53; H148 5.96 6.73 17.33; H149 6.36 9.12 17.67", "the path's end": "Si9 0.81 7.69 14.93; Si10 3.21 7.69 14.93; Si11 8.47 7.69 15.03; Si12 10.85 7.69 14.87; Si22 3.74 5.69 13.79; Si23 7.79 5.81 13.76; Si26 3.74 9.68 13.79; Si27 7.79 9.57 13.76; Si145 7.74 7.68 17.27; Cl146 3.94 7.69 16.88; H147 8.94 7.66 18.14; H148 6.93 6.47 17.53; H149 6.95 8.90 17.55"}, "notes_on_the_results": {"doubts": ["A further relaxation, which began with an unpaired electron on each lone dangling bond, lowered the path's end by 0.24 eV in r²SCAN+rVV10, and the values use that form. The way to it wasn't calculated, and any other state with two such bonds may be too high by about as much.", "The program warned of the lowest product in HSE06-D3(BJ) (dispersion reference change)."]}, "run_times": ["relaxations with the learned potential PET-MAD and D3(BJ) (144 atoms): 34 s on 8 vCPUs (AMD EPYC).", "r²SCAN+rVV10 relaxation in our DFT code, with the learned potential PET-MAD choosing the steps, 16 runs (144 to 151 atoms): 44 to 590 s each on 16 vCPUs (AMD EPYC, Intel Xeon, Intel Xeon 6975P-C).", "r²SCAN+rVV10 single point in our DFT code, with a search for lower electronic states, 17 runs (144 to 149 atoms): 110 to 474 s each on 16 vCPUs (AMD EPYC, Intel Xeon).", "search for the step's paths with the learned potential PET-MAD and D3(BJ) (149 atoms): 2,344 s on 16 vCPUs (Intel Xeon).", "r²SCAN+rVV10 relaxation of a molecule in our DFT code, with the learned potential PET-MAD choosing the steps (5 atoms): 15 s on 8 vCPUs (AMD EPYC).", "r²SCAN+rVV10 single point of a molecule in our DFT code, with a search for lower electronic states (5 atoms): 17 s on 8 vCPUs (AMD EPYC).", "r²SCAN+rVV10 search for saddles and their ends in our DFT code, with the learned potential PET-MAD choosing the steps (149 atoms): 709 s on 16 vCPUs (Intel Xeon).", "rev-vdW-DF2 single point of a molecule in our DFT code, with a search for lower electronic states (5 atoms): 19 s on 8 vCPUs (AMD EPYC).", "RPBE single point of a molecule in our DFT code, with a search for lower electronic states (5 atoms): 10 s on 8 vCPUs (AMD EPYC).", "HSE06-D3(BJ) single point of a molecule in our DFT code, with a search for lower electronic states (5 atoms): 18 s on 8 vCPUs (AMD EPYC).", "rev-vdW-DF2 single point in our DFT code, with a search for lower electronic states, 2 runs (144 to 149 atoms): 54 to 208 s each on 16 vCPUs (AMD EPYC, Intel Xeon).", "RPBE single point in our DFT code, with a search for lower electronic states, 2 runs (144 to 149 atoms): 43 to 168 s each on 16 vCPUs (AMD EPYC, Intel Xeon).", "HSE06-D3(BJ) single point in our DFT code, with a search for lower electronic states (144 atoms): 22 s on one H200.", "rev-vdW-DF2 single points on 2 structures in our DFT code, with a search for lower electronic states (149 atoms): 449 s on 16 vCPUs (AMD EPYC).", "RPBE single points on 2 structures in our DFT code, with a search for lower electronic states (149 atoms): 225 s on 16 vCPUs (Intel Xeon).", "HSE06-D3(BJ) single points on 2 structures in our DFT code, with a search for lower electronic states (149 atoms): 46 s on one H100.", "r²SCAN+rVV10 force constants by finite differences in our DFT code, 3 runs (144 to 149 atoms): 545 to 8,873 s each on 16 vCPUs (AMD EPYC, Intel Xeon).", "r²SCAN+rVV10 force constants by finite differences in our DFT code (5 atoms): 81 s on 8 vCPUs (AMD EPYC).", "search for the lowest product with the learned potential PET-MAD and D3(BJ) (149 atoms): 473 s on 16 vCPUs (AMD EPYC).", "HSE06-D3(BJ) single point in our DFT code, with a search for lower electronic states (149 atoms): 541 s on 16 vCPUs (AMD EPYC)."]}